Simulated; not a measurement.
{"material": "amorphous Sn₃₉Al₃₁Ga₃₀ oxide", "nominal_atomic_percent": {"Al": 11.5, "Ga": 11.13, "O": 62.89, "Sn": 14.47}, "how_its_cells_were_made": "The learned potential PET-MAD-S 1.6 cooled 6 melts of about 98 atoms (starting temperature 3300 to 3800 K) at 72 to 83 K/ps, with its pressure corrected to DFT's, to 45% of their starting temperature, and then to 300 K in a few ps. VASP, in r²SCAN+rVV10 without spin, then relaxed each glass's atoms and volume at 0 K. Springs kept the hot anions from pairing. So fast a quench leaves more disorder than a real glass has, and the composition may really crystallise or unmix.", "cells": 6, "density": {"method": "The volume that VASP's r²SCAN+rVV10 gave after the learned potential's quench.", "known_error": "It was 4% from the measured density (root mean square) in 45 oxide glasses and dense films.", "g_per_cm3": 5.35}, "thermal_conductivity": {"method": "Calculated by the harmonic theory of Allen and Feldman, in r²SCAN+rVV10 without spin, by our plane-wave PAW DFT code. That relaxed each cell's atoms again at its volume, to 0.003 eV/Å, and found its force constants by perturbation theory, at 500 eV and Γ. They were interpolated to 4×4×4 wavevectors, with the long-ranged forces of the Born charges. A mode's diffusivity sums its couplings to the others by the heat flux, and we gave that sum's delta function a Gaussian's standard deviation of 1.2 to 1.3 meV, which is four spacings of the lower half of the modes. The modes have Bose–Einstein statistics, and the structure is frozen at every temperature. Anharmonicity, the long free paths of sound waves, any electrons' heat and a film's interfaces are left out.", "known_error": "It usually reads low, and it failed its check on films. For about 55 bulk oxide glasses at room temperature, it gave a median 0.8 of the measured value, and 0.65 to 1.1 for eight in ten. About a quarter of those were measured as diffusivities, which we multiplied by our own heat capacities. For 19 oxide and nitride films the median was 0.8 too, but that range was 0.5 to 1.6, and it predicted the changes between one laboratory's films no better than assuming none. In–Zn and In–Ga–Zn oxides read 0.45 to 0.75, and no oxide of Hf or Zr could be checked. Other temperatures are nearly unchecked, and the cold values can be much lower still, as Si₃N₄'s was at 100 K.", "numerical_tests": "In tests on three to fourteen oxide cells each, other k-points, a higher cutoff or HSE06 moved the value at 300 K by under 2%. Twice the atoms moved Al₂O₃'s by 2%, and SiO₂'s by −1 ± 8%. VASP's force constants, with our own sum, agreed within 3% in two cells.", "at_300_k_w_per_m_k": 0.873, "its_standard_error_over_the_cells": 0.03, "by_cell_at_300_k_w_per_m_k": {"1": 0.916, "2": 0.836, "3": 0.809, "4": 0.8, "5": 0.907, "6": 0.97}, "thermal_diffusivity_at_300_k_mm2_per_s": 0.348, "by_temperature_w_per_m_k": {"100 K": 0.428, "150 K": 0.598, "200 K": 0.72, "250 K": 0.809, "300 K": 0.873, "400 K": 0.953, "500 K": 0.999, "600 K": 1.03}}, "minimum_thermal_conductivity": {"method": "Cahill and Pohl's formula, for comparison, with the speeds of sound from Voigt's averages of VASP's r²SCAN+rVV10 elastic constants. For those a learned potential proposed how the ions follow a strain.", "known_error": "For about 75 oxides and nitrides, the value at 300 K was a median 1.0 times the measured one, and 0.7 to 1.6 for eight in ten. Such cells' Young's moduli average about a fifth under the measured ones, so the speeds are probably a tenth low.", "longitudinal_and_transverse_speeds_km_per_s": [5.9, 3.12], "at_300_k_w_per_m_k": 1.1, "at_high_temperature_w_per_m_k": 1.3}, "thermodynamics": {"method": "Our harmonic sums over the same r²SCAN+rVV10 modes of our DFT code, at constant volume.", "known_error": "They weren't checked against measurements. They leave out anharmonicity, expansion, the glass transition and the configurational entropy.", "heat_capacity_j_per_g_k": {"100 K": 0.174, "150 K": 0.274, "200 K": 0.356, "250 K": 0.42, "300 K": 0.468, "400 K": 0.532, "500 K": 0.57, "600 K": 0.593}, "vibrational_entropy_at_300_k_j_per_k_and_mole_of_atoms": 17.4, "zero_point_energy_mev_per_atom": 76.1}, "vibrations": {"method": "Our sums over the same harmonic r²SCAN+rVV10 modes and Allen–Feldman diffusivities of our DFT code, with the cells pooled. A participation ratio is 1 where all atoms share a mode's energy equally.", "known_error": "They weren't checked against measurements. In four cells of various glasses, VASP's wavenumbers agreed within about 5 cm⁻¹ (root mean square). So small a cell describes the lowest band poorly, and overstates a localised mode's participation ratio.", "columns": ["per cent of the modes", "their mean diffusivity in mm²/s", "per cent of the conductivity at 300 K", "their mean participation ratio at Γ", "per cent of the infrared intensity at Γ, by the Born charges of every cell"], "by_wavenumber_per_cm": {"0 to 100": [6.0, 0.699, 16.7, 0.24, 0.8], "100 to 200": [16.6, 0.447, 28.5, 0.33, 3.8], "200 to 300": [16.6, 0.356, 21.0, 0.41, 11.4], "300 to 400": [13.1, 0.273, 11.5, 0.38, 12.9], "400 to 500": [12.1, 0.248, 8.3, 0.33, 17.3], "500 to 600": [11.9, 0.246, 6.8, 0.3, 20.1], "600 to 700": [10.0, 0.218, 4.2, 0.24, 17.5], "700 to 800": [8.2, 0.186, 2.3, 0.18, 9.8], "800 to 900": [5.0, 0.12, 0.7, 0.1, 5.3], "900 to 1000": [0.4, 0.061, 0.0, 0.04, 0.8], "1000 to 1100": [0.1, 0.028, 0.0, 0.02, 0.2]}}, "dielectric_response": {"method": "Perturbation theory in r²SCAN+rVV10 by our DFT code, on a shifted 2×2×2 mesh, with the ions' part from the harmonic modes at Γ. One soft mode can dominate that part in a cell, so these are medians over every cell.", "known_error": "These weren't themselves checked against measurements. In 356 oxide cells both constants were a median 2% above those of a method in VASP, whose static constant erred by about 25% against measured oxides. That one was 1.6 to 1.8 times too high for five of nine films with much La or Zr, and only 0.4 to 0.6 of the four highest measured constants, those of Nb₂O₅, SrTa₂O₆, LaLuO₃ and a bismuth borate.", "electronic_dielectric_constant": 3.67, "static_dielectric_constant": 12.2, "mean_born_charges_e": {"Al": 2.91, "Ga": 3.0, "O": -1.98, "Sn": 4.0}}, "run_times": ["r²SCAN+rVV10 relaxation, perturbation theory with a field and Allen–Feldman sums in our DFT code, 6 runs (97 to 100 atoms): 427 to 590 s each on 16 vCPUs (AMD EPYC)."]}